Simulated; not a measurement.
{"formula": "NdCrTeO6", "space_group": "P-31c", "property": "band gap and magnetic moments under pressure", "method": {"name": "r²SCAN+U (U = 1 eV on Cr), from cells of slightly less and more volume with the shape and atoms relaxed, at 0 K", "program": "our DFT code", "known_error": "In our tests of r²SCAN on nine mostly stiff crystals without moments, the gap's dE/d ln V was on average 1.0 eV from the measured one and its dE/dP 7 meV per GPa, though a soft crystal's error per GPa can be many times that, and those tests say nothing of a magnet's slopes; none of those tests used our PAW files with 4f in the core."}, "notes": ["With 4f held in the core, the band edges are those of the other electrons, and the real crystal may have a 4f level between them.", "The slopes leave out spin–orbit coupling, which can change them.", "The remaining notes are on the crystal's structure and ground state.", "Nd is calculated as trivalent, with its 4f electrons held in the core, so their moment and levels are left out. Its PAW file is pslibrary's, regenerated with an added f projector that was set by agreement with VASP.", "In our tests on oxides, the gap in r²SCAN with a U missed measured ones by 0.5 eV on average, and was about as often too wide as too narrow.", "The ground state's values with spin–orbit coupling are our DFT code's without it, plus the changes that VASP finds in r²SCAN+U, since our DFT code can't add it with our PAW files that hold 4f electrons in the core.", "r²SCAN+U can choose the wrong magnetic order, or give one to a crystal that really has none."], "structure": {"cell": {"a": 5.159, "c": 10.19}, "sites": [["Nd", "2b", 0, 0, 0], ["Cr", "2c", "1/3", "2/3", 0.25], ["Te", "2d", "2/3", "1/3", 0.25], ["O", "12i", 0.009, 0.373, 0.6443]], "relaxed_in": "r²SCAN+U (U = 1 eV on Cr)", "starting_structure": "a calculated one from the Materials Project"}, "values": {"gap_slope_with_pressure_meV_per_GPa": 18.9, "gap_slope_with_log_volume_eV": -2.85, "least_direct_gap_slope_with_log_volume_eV": -2.93, "log_moment_slope_with_log_volume": 0.13, "hydrostatic_bulk_modulus_GPa": 151}, "ground_state": {"method": "r²SCAN+U", "program": "our DFT code", "energy_above_hull_meV_per_atom": 0, "band_gap_eV": 3.18, "band_gap_with_spin_orbit_eV": 3.18, "magnetic_order_without_4f_moments": "antiferromagnetic"}, "notes_on_the_results": {"notes": ["With 2% less and more volume (steps of 0.02 in ln V), and the shape and atoms relaxed, in the same magnetic order, the pressure changes by +3.14 and −2.88 GPa, which is a bulk modulus of 151 GPa. Each 1% of volume changes a by 0.24% and c by 0.52%.", "The r²SCAN+U gap changes by +56 meV when squeezed and by −58 meV when stretched, so dE/d ln V is −2.85 eV and dE/dP is 18.9 meV per GPa.", "The least direct gap changes by +58 meV when squeezed and by −59 meV when stretched, so its dE/d ln V is −2.93 eV and its dE/dP is 19.4 meV per GPa.", "The integral of the spin density's size, which is 0.35 μB per atom, changes by −0.25% when squeezed and by +0.26% when stretched, so d ln m/d ln V is 0.13."]}, "run_times": {"this_property": ["Our DFT code, r²SCAN+U relaxation in a fixed cell, 7 runs (36 atoms, 90 k-points, spin-polarised): from 56 s (2 steps) to 2.5 min (4 steps) on 16 vCPUs (AMD EPYC), summing to 11 min.", "Our DFT code, r²SCAN+U single point with band energies, 3 runs (36 atoms, 90 k-points, bands at 63 k-points, spin-polarised): 76 to 83 s each on 16 vCPUs (AMD EPYC), summing to 3.9 min.", "Together these used 3.9 vCPU-hours."]}}